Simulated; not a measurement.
{"formula": "TaWO4", "space_group": "Cmmm", "property": "relaxed structure and formation energy", "method": {"name": "r²SCAN+U (U = 3 eV on W)", "program": "dft", "known_error": "On oxides and halides with a U in our tests, it missed measured formation enthalpies by 0.03 eV per atom and volumes by 1% on average."}, "notes": ["The values with spin–orbit coupling rest on a further run, with no atom moved and the spins started along c. All the others leave it out.", "The hull is built from a list of measured and predicted phases of these elements, in the same method. Most of those were relaxed by a learned potential and then loosely by DFT, which in a few left the potential's cell as it was.", "The energies of the metals with a U, and of O₂, F₂ and Cl₂, each have a shift that is fitted to measured formation enthalpies.", "A label such as O1 counts that element's sites, in the structure's order.", "The formation energy is relative to bcc Ta, W's fitted energy and O₂'s fitted energy.", "Its gap is called direct or indirect in the zone of the magnetic cell, which is twice as large as the crystal's primitive cell and folds its bands.", "The formation energy isn't corrected for spin–orbit coupling.", "The gap in r²SCAN+U may be too narrow, but a U on Mo or W can also open a gap in a crystal that is really a metal.", "The magnetic orders were compared without spin–orbit coupling, which is strong on W, and can change which is lowest.", "r²SCAN+U can choose the wrong magnetic order, or give one to a crystal that really has none."], "caution": "Some of these results are doubtful; see the notes after them.", "values": {"formation_energy_eV_per_atom": -2.536, "energy_above_hull_meV_per_atom": 76, "band_gap_eV": 0.7, "gap_is_direct": false, "least_direct_gap_eV": 0.87, "density_g_per_cm3": 9.88, "volume_Å3_per_atom": 12.01, "magnetic_order": "antiferromagnetic", "kind_of_order_is_decided_in_this_method": true, "net_moment_μB_per_formula_unit": 0.0, "band_gap_with_spin_orbit_eV": 0.7, "dimensions_of_bonding": 3, "is_polar": false, "nearest_neighbours_Å": {"Ta–O": 1.96, "W–O": 2.12}, "neighbours": {"Ta": "6 O (2 at 1.96 and 4 at 2.01 Å) [TaO₆ octahedron, angles 79 to 101°]", "W": "6 O (4 at 2.12 and 2 at 2.14 Å) [WO₆ octahedron, angles 85 to 95°]", "O1": "1 Ta at 1.96 Å and 2 W at 2.12 Å", "O2": "2 Ta at 2.01 Å and 1 W at 2.14 Å"}, "shortest_distances_of_other_pairs_Å": {"Ta–Ta": 3.12, "W–W": 3.12, "Ta–W": 3.73}, "lowest_mixture_of_other_formulas": [{"formula": "Ta12WO33", "space_group": "C2", "share_of_atoms": 0.639, "formation_energy_eV_per_atom": -3.116, "structure_is_by_analogy": true}, {"formula": "WO2", "space_group": "P4_2/mnm", "share_of_atoms": 0.312, "formation_energy_eV_per_atom": -1.988, "structure_is_from": "the Materials Project"}, {"formula": "W", "share_of_atoms": 0.049}], "energy_above_that_mixture_meV_per_atom": 76}, "structure": {"cell": {"a": 6.777, "b": 6.823, "c": 3.116}, "sites": [["Ta", "2a", 0, 0, 0], ["W", "2c", 0.5, 0, 0.5], ["O", "4g", 0.2887, 0, 0], ["O", "4j", 0, 0.1869, 0.5]], "relaxed_in": "r²SCAN+U (U = 3 eV on W)", "before_relaxation": {"source": "a calculated one from the Alexandria database", "space_group": "Cmmm", "cell": {"a": 6.81, "b": 6.928, "c": 3.204}, "sites": [["Ta", "2a", 0, 0, 0], ["W", "2c", 0.5, 0, 0.5], ["O", "4g", 0.2893, 0, 0], ["O", "4j", 0, 0.1836, 0.5]]}}, "notes_on_the_results": {"notes": ["Two compounds that might be among its lowest competing phases, W₈O₂₁ (from the Materials Project, space group Pbam, with 116 atoms in its primitive cell) and W₂₅O₇₃ (from the Materials Project, space group P2/c, with 196 atoms in its primitive cell), went uncalculated, so the energy above the hull may be too low.", "DFT reaches this structure both by itself and after a learned potential has taken the relaxation's first steps. No distortion of lower symmetry was looked for, except any that an order of spins or orbitals brings, so the crystal may be unstable against one.", "Another structure of this formula, one built by analogy with a form of CrTaO₄, in space group I4_1md, lies 73 meV per atom above the crystal.", "The lowest calculated mixture of competing phases rests on the fitted energy of W, with which that metal's compounds are usually off by 0.1 eV for each of its atoms, and seldom by over 0.3. Alloys and other metal-rich compounds of W are left out in r²SCAN+U, and one of them might lower the mixture.", "Occupations of the d shells' natural orbitals, out of 1 for each spin, with U = 3 eV on W: W, majority 0.96 × 2, 0.95, 0.28, 0.26 and minority 0.25, 0.23, 0.11, 0.10, 0.09.", "A U works against bonds between atoms of Mo or W, and favours moments in their place: in our tests with r²SCAN, it removed the pairs of MoO₂'s measured structure, and took the real La₂Mo₂O₇ from 9 to 67 meV per atom above the hull. Here such atoms have moments and lie near enough to bond, so those moments, the structure and any gap may be false, and the crystal may seem more stable than it is."]}, "run_times": {"relaxation_and_ground_state": ["The learned potential PET-MAD, first guess at the structure, which DFT may not use (6 atoms): 11 s on 4 vCPUs (AMD EPYC).", "r²SCAN+U single point, 16 runs: from 10 s (6 atoms, 128 k-points, spin-polarised) to 61 s (12 atoms, 288 k-points, spin-polarised) on 4 vCPUs (Intel Xeon), summing to 6.7 min.", "r²SCAN+U single point, 7 runs (spin-polarised): from 10 s (12 atoms, 192 k-points, light settings) to 53 s (24 atoms, 144 k-points) on 16 vCPUs, summing to 2.8 min.", "r²SCAN+U search for the lowest filling of the orbitals, 2 runs (6 atoms, spin-polarised, light settings): 5 s (45 k-points) and 65 s (32 k-points) on 4 vCPUs (Intel Xeon).", "r²SCAN+U relaxation, 5 runs (spin-polarised): from 16 s (6 atoms, 512 k-points, 2 steps) to 2.1 min (24 atoms, 96 k-points, 6 steps) on 16 vCPUs, summing to 6.1 min.", "r²SCAN+U relaxation, 2 runs (6 atoms, spin-polarised): 19 s (192 k-points, 2 steps) and 32 s (128 k-points, 4 steps) on 4 vCPUs (Intel Xeon).", "r²SCAN+U single point with band energies, 3 runs (12 atoms, 288 k-points, spin-polarised): from 15 s (bands at 7 k-points) to 23 s (bands at 145 k-points) on 16 vCPUs, summing to 54 s.", "r²SCAN+U+SOC single point with band energies (12 atoms, 96 k-points, bands at 10 k-points): 45 s on 16 vCPUs (AMD EPYC).", "Together these used 3.4 vCPU-hours."]}}